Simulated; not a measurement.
{"formula": "TiBi4", "space_group": "P4/mcc", "property": "plasma frequency and Fermi velocity", "method": {"name": "r²SCAN+rVV10", "program": "The DFT code and BoltzTraP2 26.3.1", "known_error": "In our tests on 28 metals, its plasma frequencies missed the measured ones by 13% in the median and were mostly too high, most of all in the magnets Fe and FeSn, at 1.7 and 2.6 times the measured."}, "notes": ["BoltzTraP2 interpolated the bands from 470 irreducible k-points. The sums over the Fermi surface are at 300 K, without spin–orbit coupling. The plasma frequency is Drude's, unscreened. All electrons are taken to have one mean free path λ, which isn't calculated. Correlations that make electrons heavier are left out."], "structure": {"cell": {"a": 7.169, "c": 5.682}, "sites": [["Ti", "2a", 0, 0, 0.25], ["Bi", "8m", 0.1533, 0.3296, 0]], "relaxed_in": "r²SCAN+rVV10", "starting_structure": "a calculated one, made by putting other elements into a structure from the Materials Project or the Crystallography Open Database and relaxing it with the learned potential PET-OMat"}, "values": {"plasma_frequency_eV": 3.82, "rms_fermi_velocity_1e5_m_per_s": 5.09, "resistivity_times_mean_free_path_1e-16_ohm_m2": 18.9, "lowest_plasma_frequency_eV": 3.09, "highest_plasma_frequency_eV": 4.95, "resistivity_times_mean_free_path_along_best_axis_1e-16_ohm_m2": 12.5, "resistivity_times_mean_free_path_along_worst_axis_1e-16_ohm_m2": 25.4}, "ground_state": {"method": "r²SCAN+rVV10", "program": "dft", "energy_above_hull_meV_per_atom": 70, "magnetic_order": "none"}, "notes_on_the_results": {"notes": ["The plasma frequency is 3.09 eV in the ab plane and 4.95 along c, with a root mean square of 3.82. On their own k-mesh, these sums have 0.63 states per eV and atom at the Fermi level.", "The resistivity times λ is 25.4 × 10⁻¹⁶ Ω m² in the ab plane and 12.5 along c, with a harmonic mean of 18.9."]}, "run_times": {"this_property": ["r²SCAN+rVV10 single point with band energies, 7 runs (10 atoms, 160 k-points): from 9 s (bands at 36 k-points) to 24 s (bands at 320 k-points) on 16 vCPUs (AMD EPYC), summing to 1.9 min.", "BoltzTraP2, band interpolation and Boltzmann transport, 4 runs (10 atoms): from 4 s (8 bands, 36 irreducible k-points) to 8 s (9 bands, 470 irreducible k-points) on 4 vCPUs (Intel Xeon), summing to 24 s.", "Together these used 33 vCPU-minutes."]}}